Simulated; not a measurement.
{"formula": "LiSr2CeSe4", "space_group": "P2/m", "property": "electric field gradients and quadrupole couplings", "method": {"name": "r²SCAN+rVV10", "program": "dft", "known_error": "In our tests on 74 crystals, none a known magnet or with a U, 83 quadrupole couplings lay typically 10% from the measured ones, but small ones can be far off, and in four salts with nearly degenerate d orbitals Fe's Mössbauer splittings were mostly 1.6 to 3 times too large."}, "notes": ["The gradients are for atoms at rest. Vzz is the tensor's principal value of largest size. A coupling is the size of eQVzz/h, for the isotope's tabulated quadrupole moment Q (Stone, IAEA, INDC(NDS)-0833, 2021). A site's number counts its element's sites in the structure's order.", "Spin–orbit coupling is left out, which can move the gradients at and beside Ce. In our tests it moved some heavy elements' by next to nothing, and Bi's in Bi₂Se₃ by over half.", "The gradients are those of the magnetic state, whose order, uneven filling of the orbitals or slight distortion can give a site a gradient or an asymmetry that the structure's symmetry forbids. Where it makes a site's atoms differ, the largest is given. An NQR line leaves out the hyperfine field of that order, which would split it.", "The remaining notes are on the crystal's structure and ground state.", "r²SCAN leaves the 4f electron of trivalent Ce at the Fermi level, which can make an insulator a metal. A partly filled 4f shell has several states in r²SCAN, and a calculation can end in one that is up to 0.1 eV per atom above the lowest.", "Beside the open 4f shell of trivalent Ce, Eu or Yb, the gap in r²SCAN+rVV10 usually opens at the 4f levels, and was 4 to 8 times too narrow in our tests on five oxides.", "r²SCAN+rVV10 can choose the wrong magnetic order, or give one to a crystal that really has none."], "caution": "The crystal's structure or ground state is in some doubt; see the notes after the results.", "structure": {"cell": {"a": 7.357, "b": 4.334, "c": 7.426, "beta": 108.96}, "sites": [["Li", "1a", 0, 0, 0], ["Sr", "1f", 0, 0.5, 0.5], ["Sr", "1g", 0.5, 0, 0.5], ["Ce", "1e", 0.5, 0.5, 0], ["Se", "2m", 0.2514, 0, 0.7647], ["Se", "2n", 0.2482, 0.5, 0.237]], "relaxed_in": "r²SCAN+rVV10", "starting_structure": "a calculated one from the Alexandria database"}, "values": {"sites": {"Li": {"Vzz_1e21_V_per_m2": 0.02, "asymmetry": 0.57, "Vzz_axis": "at 17° to its shortest bond (to Se)", "isotope": "7Li", "quadrupole_coupling_size_MHz": 0.019, "highest_NQR_line_MHz": 0.01}, "Sr1": {"Vzz_1e21_V_per_m2": -2.27, "asymmetry": 0.18, "isotope": "87Sr", "quadrupole_coupling_size_MHz": 16.7, "highest_NQR_line_MHz": 2.78}, "Sr2": {"Vzz_1e21_V_per_m2": 1.58, "asymmetry": 0.38, "isotope": "87Sr", "quadrupole_coupling_size_MHz": 11.6, "highest_NQR_line_MHz": 1.92}, "Ce": {"Vzz_1e21_V_per_m2": null}, "Se1": {"Vzz_1e21_V_per_m2": -1.67, "asymmetry": 0.32}, "Se2": {"Vzz_1e21_V_per_m2": -0.99, "asymmetry": 0.55}}}, "ground_state": {"method": "r²SCAN+rVV10", "program": "dft", "energy_above_hull_meV_per_atom": 50, "magnetic_order": "antiferromagnetic", "kind_of_order_is_decided_in_this_method": false}, "notes_on_the_results": {"notes": ["In 10²¹ V/m², Vzz comes out as −6.32 (asymmetry 0.29) at Ce. That isn't given as a value, since the f shell may be partly filled, and this calculation can't be relied on for which of its orbitals are filled.", "The remaining notes are on the crystal's structure and ground state.", "The magnetic order is undecided, since the states that were compared may fill their orbitals differently."]}, "run_times": {"this_property": ["r²SCAN+rVV10 single point with electric field gradients (16 atoms, 100 k-points, spin-polarised): 2.0 min on 16 vCPUs (Intel Xeon)."]}}